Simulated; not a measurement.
{"formula": "Bi4SiTe7", "space_group": "P-3m1", "property": "point defect", "of": {"defect": "Te vacancy", "site": ["Te", "2c", 0, 0, 0.2217]}, "method": {"name": "HSE06 supercell at one k-point, with the atoms held where r²SCAN+rVV10 left them after a search in PBEsol, and corrected for its size", "program": "VASP 6.6.1, with our DFT code for the band gap and the permittivities, and pydefect 0.10.1 for the correction", "known_error": "Seven anion vacancies' levels were 0.5 eV from measured ones on average."}, "notes": ["Only the nearest neighbours are listed, so longer bonds may be left out.", "The remaining notes are on the crystal's structure and ground state.", "Without spin–orbit coupling, the gap in r²SCAN+rVV10 of a compound of Pb, Bi or Po can be far wider than the real one, as it is in PbTe and Bi₂Te₃.", "With spin–orbit coupling a gap in r²SCAN+rVV10 is usually too narrow, so it needn't be nearer the real one than the gap without."], "caution": "Some of these results are doubtful; see the notes after them.", "values": {"host_band_gap_eV": 0.92, "stable_charges": null, "transition_levels": [{"charges": "+2/0", "above_valence_band_eV": null, "below_conduction_band_eV": null}, {"charges": "0/-2", "above_valence_band_eV": null, "below_conduction_band_eV": null}]}, "structure": {"cell": {"a": 4.336, "c": 24.426}, "sites": [["Bi", "2d", "1/3", "2/3", 0.1502], ["Bi", "2d", "1/3", "2/3", 0.4154], ["Si", "1a", 0, 0, 0], ["Te", "1b", 0, 0, 0.5], ["Te", "2c", 0, 0, 0.2217], ["Te", "2d", "1/3", "2/3", 0.6559], ["Te", "2d", "1/3", "2/3", 0.936]], "relaxed_in": "r²SCAN+rVV10", "starting_structure": "a calculated one from the Alexandria database"}, "ground_state": {"method": "r²SCAN+rVV10", "program": "our DFT code", "energy_above_hull_meV_per_atom": 76, "magnetic_order": "none"}, "notes_on_the_results": {"notes": ["By its imaginary polar vibration the perfect crystal would distort at 0 K, and these numbers are for the undistorted form.", "Charges from +2 to −2 were calculated, in a supercell of 84 atoms whose images lie 11.5 Å apart. There, at one mean-value k-point, away from Γ, VASP relaxed 18 defect structures with PBEsol, and then, with r²SCAN+rVV10, the best at each charge that the defect held. A relaxation stops, often at its first step in the second functional, once it is predicted to gain under 4 meV more in the first or 8 meV in the second, and that gain is counted. One that runs out of steps may have up to 50 meV left. The size correction (after Kumagai and Oba) uses a static permittivity taken as 29 to over 200 by axis. In our DFT code's perturbation theory with r²SCAN a polar vibration is imaginary, at 25i cm⁻¹, so the crystal has no static permittivity of its own, and that vibration is taken as real and very soft. Of three sites it is on the one that is lowest at a charge of 0, by 0.61 and 0.68 eV in PBEsol. Its other charges were started only there, and on another site its levels may differ. Of the four sites that Te has, only three were calculated.", "VASP then ran HSE06 on four of the defect's structures and on the perfect cell, with the atoms held. Those are the states that were stable in r²SCAN or might become so, and the hybrid hasn't tested any other charge. The valence-band top is the perfect cell's highest level, moved by r²SCAN's step from its k-point to the true top, and the gap of 0.9 eV is HSE06's by our DFT code. Spin–orbit coupling is left out, and may narrow that gap by up to about 1 eV.", "As the Fermi level rises through the gap, the defect's charge seems to go from +2 to 0, then −2. (+2/0) isn't settled, and came out 0.51 eV above the valence-band top and 0.41 eV below the conduction-band bottom. It takes more than one electron at once (negative U), and there the charge +1 lies 0.23 eV higher. (0/−2) isn't settled: at a charge of −1, its hole might trap itself in so polar a crystal, and no distortion that would trap it was calculated. Whatever that state's energy, the charges 0 and −2 cross 0.59 eV above the valence-band top and 0.33 eV below the conduction-band bottom. The charge of 0 may not be stable at all, since the state at a charge of −1 may lie lower.", "Counting from the valence-band top, the study from r²SCAN+rVV10's energies, in the same gap, has (+2/0) at 0.43 eV; (0/−2) unsettled at 0.58 eV.", "At a charge of 0, its 3 nearest Bi (at first 3.05 Å away) move by up to 0.1 Å outwards and 0.4 Å inwards. At a charge of −2, one Bi atom nearby moves 1.0 Å towards the site, and then has 4 Te at 3.12 to 3.47 Å and 2 Bi at 3.19 to 3.27 Å. At a charge of +2, its 3 nearest Bi (at first 3.05 Å away) move about 0.2 Å outwards.", "The remaining notes are on the crystal's structure and ground state.", "Spin–orbit coupling takes the ground state's density of states at the Fermi level from 0.00 to 0.02 per eV per atom."]}, "run_times": {"this_property": ["Our DFT code, r²SCAN single point, 2 runs (12 atoms): 9 s (27 k-points) and 14 s (144 k-points) on 4 vCPUs (AMD EPYC).", "Our DFT code, r²SCAN single point with band energies (12 atoms, 98 k-points, bands at 39 k-points): 12 s on 16 vCPUs (AMD EPYC).", "Our DFT code, r²SCAN single point with band energies (12 atoms, 98 k-points, bands at 3 k-points): 13 s on 4 vCPUs (AMD EPYC).", "Our DFT code, HSE06 single point with band energies (12 atoms, 36 k-points, bands at 4 k-points): 2.1 min on 16 vCPUs (AMD EPYC).", "Our DFT code, r²SCAN single point with band energies (12 atoms, 98 k-points, bands at 4 k-points): 16 s on 4 vCPUs (AMD EPYC).", "Our DFT code, r²SCAN DFPT Γ-point phonons, permittivity and Born charges with their ground state (12 atoms, 144 k-points, 288-point k-mesh for the density and further k-points of its own for the field's response): 2.6 min on 16 vCPUs (AMD EPYC).", "Our DFT code, r²SCAN DFPT Γ-point phonons with their ground state (12 atoms, 441 k-points): 3.4 min on 16 vCPUs (AMD EPYC).", "pydefect, finite-size charge corrections, 19 runs: 2 to 4 s each on 4 vCPUs, summing to 59 s.", "Its runs, timed or not, include those on the perfect crystal, and the semilocal search for the defect's structures."]}}